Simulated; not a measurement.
{"material": "amorphous In₆₃Ga₂₉Sn₈ oxide", "nominal_atomic_percent": {"Ga": 11.42, "In": 24.8, "O": 60.63, "Sn": 3.15}, "how_its_cells_were_made": "The learned potential PET-MAD-S 1.6 cooled 6 melts of about 100 atoms (starting temperature 3400 to 3900 K) at 75 to 230 K/ps, with its pressure corrected to DFT's, to 45% of their starting temperature, and then to 300 K in a few ps. VASP, in r²SCAN+rVV10 without spin, then relaxed each glass's atoms and volume at 0 K. Springs kept the hot anions from pairing. So fast a quench leaves more disorder than a real glass has, and the composition may really crystallise or unmix.", "cell": "Number 1 of 6. One cell's values scatter about the glass's.", "atoms_in_the_cell": {"Ga": 11, "In": 25, "O": 60, "Sn": 3}, "structure": {"method": "A learned potential's quench, last relaxed in r²SCAN+rVV10 by our DFT code.", "cubic_cell_side_angstrom": 10.799, "positions_angstrom": {"Ga": [[1.27, 8.63, 6.91], [7.69, 8.53, 1.65], [4.94, 6.33, 10.63], [5.13, 1.62, 4.7], [0.4, 4.72, 3.86], [3.73, 4.37, 4.51], [5.74, 9.37, 9.96], [4.72, 9.35, 5.4], [6.97, 7.27, 5.01], [4.77, 7.18, 2.97], [7.55, 10.55, 4.43]], "In": [[3.16, 0.92, 7.31], [4.34, 3.96, 8.88], [7.82, 5.47, 2.62], [1.16, 3.54, 6.67], [2.56, 8.91, 9.69], [8.32, 0.68, 10.36], [9.26, 3.38, 8.74], [3.98, 1.18, 10.37], [2.0, 9.35, 1.88], [2.24, 7.07, 4.52], [6.55, 1.09, 7.65], [8.02, 6.01, 9.81], [0.52, 0.72, 8.99], [3.1, 4.5, 1.31], [6.63, 3.17, 0.44], [4.36, 7.11, 7.45], [10.21, 3.31, 1.1], [9.78, 0.18, 2.32], [9.36, 2.1, 5.59], [6.64, 4.36, 6.33], [8.4, 9.12, 7.48], [9.65, 6.05, 6.53], [10.02, 8.7, 9.94], [2.04, 1.74, 3.59], [10.08, 8.35, 4.23]], "O": [[10.2, 3.98, 5.36], [8.43, 9.32, 3.21], [3.91, 0.76, 3.61], [2.35, 1.64, 9.13], [7.49, 2.5, 6.38], [0.9, 9.9, 10.5], [10.77, 4.94, 8.03], [6.01, 9.13, 1.04], [6.71, 3.87, 2.32], [8.1, 6.88, 1.02], [6.56, 1.12, 3.6], [0.5, 3.03, 2.94], [8.76, 1.72, 1.44], [8.58, 7.92, 5.67], [10.28, 2.1, 10.15], [3.36, 5.55, 10.08], [3.31, 8.37, 6.14], [6.14, 5.04, 10.07], [5.1, 5.23, 7.38], [8.75, 4.27, 10.66], [9.52, 10.45, 8.77], [2.04, 4.81, 5.16], [7.46, 2.28, 9.3], [8.17, 5.08, 7.76], [5.07, 7.7, 9.44], [3.41, 8.4, 3.25], [1.0, 0.18, 2.66], [4.98, 3.3, 5.35], [9.34, 0.52, 4.37], [2.46, 4.29, 8.07], [10.44, 2.12, 7.4], [8.88, 9.74, 0.69], [0.03, 6.43, 4.79], [5.9, 8.08, 6.27], [4.63, 6.04, 1.58], [9.96, 5.25, 2.37], [4.32, 3.17, 0.12], [4.8, 2.01, 8.28], [0.12, 8.23, 2.29], [2.25, 7.67, 0.59], [10.7, 6.74, 10.23], [10.42, 8.01, 7.55], [4.18, 10.15, 9.27], [7.64, 5.53, 4.93], [8.14, 7.93, 9.17], [6.63, 7.25, 3.18], [4.29, 6.14, 4.47], [1.14, 4.65, 0.34], [4.84, 0.3, 6.14], [5.98, 1.03, 0.64], [5.8, 9.55, 3.92], [7.57, 10.56, 6.27], [3.37, 3.37, 3.01], [1.79, 5.79, 2.76], [1.07, 8.86, 5.09], [2.15, 1.9, 5.73], [3.57, 10.57, 1.13], [1.78, 10.13, 7.8], [2.23, 7.32, 8.25], [6.94, 10.31, 9.01]], "Sn": [[0.56, 6.51, 1.34], [1.46, 5.61, 9.24], [5.26, 10.78, 2.26]]}}, "density": {"method": "The volume that VASP's r²SCAN+rVV10 gave after the learned potential's quench.", "known_error": "It was 4% from the measured density (root mean square) in 45 oxide glasses and dense films.", "g_per_cm3": 6.53}, "thermal_conductivity": {"method": "Calculated by the harmonic theory of Allen and Feldman, in r²SCAN+rVV10 without spin, by our plane-wave PAW DFT code. That relaxed the cell's atoms again at its volume, to 0.003 eV/Å, and found its force constants by perturbation theory, at 500 eV and Γ. They were interpolated to 4×4×4 wavevectors, with the long-ranged forces of the Born charges. A mode's diffusivity sums its couplings to the others by the heat flux, and we gave that sum's delta function a Gaussian's standard deviation of 1 meV, which is four spacings of the lower half of the modes. The modes have Bose–Einstein statistics, and the structure is frozen at every temperature. Anharmonicity, the long free paths of sound waves, any electrons' heat and a film's interfaces are left out.", "known_error": "It usually reads low, and it failed its check on films. For about 55 bulk oxide glasses at room temperature, it gave a median 0.8 of the measured value, and 0.65 to 1.1 for eight in ten. About a quarter of those were measured as diffusivities, which we multiplied by our own heat capacities. For 19 oxide and nitride films the median was 0.8 too, but that range was 0.5 to 1.6, and it predicted the changes between one laboratory's films no better than assuming none. In–Zn and In–Ga–Zn oxides read 0.45 to 0.75, and no oxide of Hf or Zr could be checked. Other temperatures are nearly unchecked, and the cold values can be much lower still, as Si₃N₄'s was at 100 K.", "at_300_k_w_per_m_k": 0.803, "along_x_y_and_z_at_300_k_w_per_m_k": [0.759, 0.843, 0.806], "by_temperature_w_per_m_k": {"100 K": 0.448, "150 K": 0.591, "200 K": 0.689, "250 K": 0.756, "300 K": 0.803, "400 K": 0.859, "500 K": 0.889, "600 K": 0.907}}, "dielectric_response": {"method": "Perturbation theory in r²SCAN+rVV10 by our DFT code, on a shifted 2×2×2 mesh, with the ions' part from the harmonic modes at Γ. One soft mode can dominate that part in a cell.", "known_error": "These weren't themselves checked against measurements. In 356 oxide cells both constants were a median 2% above those of a method in VASP, whose static constant erred by about 25% against measured oxides. That one was 1.6 to 1.8 times too high for five of nine films with much La or Zr, and only 0.4 to 0.6 of the four highest measured constants, those of Nb₂O₅, SrTa₂O₆, LaLuO₃ and a bismuth borate.", "electronic_dielectric_constant": 4.33, "static_dielectric_constant": 14.9, "mean_born_charges_e": {"Ga": 2.97, "In": 3.27, "O": -2.11, "Sn": 4.02}}, "notes_on_the_results": {"remarks": ["1 of the 6 melts showed Bragg peaks at first, and ended amorphous only when cooled again, faster."]}, "run_times": ["r²SCAN+rVV10 relaxation, perturbation theory with a field and Allen–Feldman sums in our DFT code (99 atoms): 715 s on 16 vCPUs (AMD EPYC)."]}